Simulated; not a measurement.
{"step": "(CH3)3CNH2* → CH3C(CH2)(CH3)NH2* + H*", "covered_by": "PF3*, 3 in the cell, or 3.0 a nm²", "face": "Rh(111)", "about": "Part of a network of reactions for the thermal atomic layer deposition of Rh on itself. The slab was cut from the crystal at rev-vdW-DF2's lattice (a = 3.811 Å), and is 6.6 Å thick, with its lowest 50% of atoms held. In rev-vdW-DF2's tests of this slab with Cl, CO and an adatom, a finer k-mesh than the energies' moved an energy of adsorption by up to 0.01 eV (0.6%), a wider cell (where the site was the same) by 0.04 eV (2.1%), and more held layers by 0.06 eV (3.0%), where the percentages are of those energies' mean size. The clean slab has no moment in rev-vdW-DF2, but r²SCAN+rVV10 has a magnetic state that is 3 meV an atom lower, which isn't used.", "method": "Plane-wave PAW DFT in our DFT code. rev-vdW-DF2 made the structures and vibrations, from starts that learned potentials proposed, and r²SCAN+rVV10, optB88-vdW and RPBE are single points on those structures. optB88-vdW is close kin to rev-vdW-DF2, so their agreement shows little. RPBE has no dispersion, so it binds large fragments too weakly, to the slab and to each other. A star marks what is adsorbed. Energies are electronic, with no zero-point energy unless they say so. PET-MAD ran with D3 dispersion. The slab is Rh64, with its lowest 32 atoms held, in a cell of 1.01 nm² by 25 Å, with a dipole correction. Its k-mesh is 2×2 shifted for structures and 3×3 shifted for energies, which are extrapolated from a Gaussian smearing of 0.2 eV. Each energy had a search for lower electronic states. rev-vdW-DF2's also tested for a magnet, and the other methods have spin only where it found one. In a bond or a structure the slab's atoms are marked (s) and the layer's (l), and z is from the slab's highest atom under the layer alone. Atoms count as bonded within 1.22 times the sum of their covalent radii plus 0.1 Å, and hollows of different stacking aren't told apart. Wavenumbers are with the slab held still, so by the reduced mass the stretch of a bond to one of its atoms is too low, by up to about half where that atom is much the lighter. The layer is held still too, so the stretch of a heavy atom's bond to one of its light atoms can be several times too low. The layer's copies are spectators, and whatever the equation names is added to them. Every structure has that same count, which stay whole on the slab but are arranged anew, and its energy is taken against the layer alone, as its own search arranged it, which needn't be the lowest way. What is added can squeeze the spectators into the rest of a small cell, which can cost more than on a wide face at this coverage. Only a metal atom that is added, bare or in a complex, may bond to spectators, and not if one of its ligands is their like. Any other bond to one counts as another species, and so as another step. Whether such a layer would form, or last at a process's temperature, isn't tested here. Each reactant and product is at its lowest found, in a cell of its own with the whole layer.", "the_layer_alone_in_rev-vdW-DF2": {"copies_by_their_bonds": {"P to 1 Rh": 3}}, "search": "The learned potential PET-MAD began 18 scans and 40 guesses with the bonds half made, tried tops in 64 further arrangements of the spectators, and refined the lowest. DFT tried 3 of its lowest paths, and a lower one may exist. Moves between sites, of the spectators too, are taken to be faster than the step.", "known_errors": ["Against 15 barriers of small molecules on Ru, Rh, Ir and NiAl, derived from measurements (three are those of functionals that match molecular beams, one of them RPBE), the mean absolute error was 0.41 eV (46% of the mean size) in rev-vdW-DF2, 0.50 (55%) in r²SCAN+rVV10, 0.35 (39%) in optB88-vdW and 0.16 (18%) in RPBE. On average rev-vdW-DF2 put the 7 from the gas 0.56 eV (77%) too low, the 5 splittings on the surface 0.29 eV (31%) too low and the 3 recombinations 0.28 eV (22%) too high. In rev-vdW-DF2, 29 differences between them of over 0.2 eV (0.87 on average) were 58% off, and 86% had the right sign. So rev-vdW-DF2 missed our pass mark (0.2 eV and 25%, with differences under 50% off and 85% right in sign). RPBE met it. Trends between faces are barely tested. No measured case had a halogen, a precursor or a large ligand, or was on Mo or a silicide.", "That check is of clean faces. Among spectators only two values were checked, water's binding among O on Ru and CO's barrier to burning among O on Rh (with 0.44 of a layer, against the measured 0.5), and the mean absolute error was 0.18 eV (20% of the mean size) in rev-vdW-DF2, 0.33 (37%) in r²SCAN+rVV10, 0.18 (21%) in optB88-vdW and 0.27 (30%) in RPBE. These are too few for a pass.", "A lower arrangement may exist. A fragment that is no step's reactant has seldom had such a start.", "Of 161 random states and tops on covered faces, a search twice as long from another seed found one lower by over 0.1 eV for 29 (18%), by 1.12 eV at most, and only a higher one for 25. It found one for 1 of the 2 that had none.", "In 14 random cases with no spin in the narrower cells, VASP's r²SCAN+rVV10 gave the saddles' heights over their two ends within 0.008 eV of this program's on average (1.0% of their mean size), and 0.04 eV at worst."], "outcome": "The top is a saddle that was converged on DFT's forces, with a negative curvature along its mode. DFT relaxations from its two sides gave the structures before and after it. Those could stop at 0.05 eV/Å, so either may be a shelf and no true minimum.", "top_above_the_reactants_eV": {"covered": {"rev-vdW-DF2": 0.81, "r²SCAN+rVV10": 0.79, "optB88-vdW": 0.98, "RPBE": 1.3, "range": "0.51 eV, 53% of their mean size (0.19 eV without RPBE)"}, "clean": {"rev-vdW-DF2": 0.64, "r²SCAN+rVV10": 0.6, "optB88-vdW": 0.75, "RPBE": 0.92}}, "top_above_the_free_molecule_eV": {"covered": {"rev-vdW-DF2": -0.86, "r²SCAN+rVV10": -1.12, "optB88-vdW": -0.86, "RPBE": 1.03, "range": "2.15 eV, 222% of their mean size (0.26 eV without RPBE)", "signs": "differ, but only by RPBE's"}, "clean": {"rev-vdW-DF2": -0.8, "r²SCAN+rVV10": -1.06, "optB88-vdW": -0.75, "RPBE": 0.6}}, "rise_of_the_top_from_the_clean_face_eV": {"rev-vdW-DF2": -0.07, "r²SCAN+rVV10": -0.06, "optB88-vdW": -0.11, "RPBE": 0.43, "range": "0.54 eV, 322% of their mean size (0.05 eV without RPBE)", "signs": "differ, but only by RPBE's"}, "rates": {"about": "By transition-state theory, at kT/h over the highest in free energy of the top and the two sides, with no tunnelling, diffusion or count of equivalent paths. Where two fragments meet, a constant is per site, and is to be multiplied by both coverages. The adsorbate's atoms vibrate harmonically on a rigid slab, with imaginary modes and those under 50 cm⁻¹ raised to that, which understates the entropy of what is loosely bound. They leave out the layer's own vibrations and the entropy of its arrangements. The products apart have no energy here, so no rise to them is counted.", "°C": [200, 300, 400], "forward": {"rev-vdW-DF2_zero_point_change_to_the_top_eV": -0.15, "rev-vdW-DF2_prefactor_over_the_top_at_300_°C_per_s": "1.1e+12", "log10_rate_constant_per_s": {"rev-vdW-DF2": [4.9, 6.2, 7.1], "r²SCAN+rVV10": [5.2, 6.4, 7.3], "optB88-vdW": [3.2, 4.8, 5.9], "RPBE": [-0.2, 2.0, 3.5], "range": [5.4, 4.4, 3.8], "range_without_RPBE": [2.0, 1.6, 1.4]}}, "from_the_gas": {"about": "Of an ideal gas that is trapped at every collision, and then either leaves or takes this step, on 15 sites a nm². It assumes a free way to where the path begins, which may be a ready hole in the layer, so the real chance may be orders of magnitude lower.", "collisions_per_site_and_s_at_10_Pa": [9400.0, 8600.0, 7900.0], "log10_chance_per_collision_if_the_way_in_is_free": {"rev-vdW-DF2": [0.0, 0.0, 0.0], "r²SCAN+rVV10": [0.0, 0.0, 0.0], "optB88-vdW": [0.0, 0.0, 0.0], "RPBE": [-15.6, -13.7, -12.4], "range": [15.6, 13.7, 12.4], "range_without_RPBE": [0.0, 0.0, 0.0]}}}, "in_rev-vdW-DF2": {"apart": {"(CH3)3CNH2*": "N to 1 Rh", "H*": "H to 3 Rh"}, "along_the_path": {"before": {"eV_against_the_top_on_the_structures_mesh": -0.58, "parting_C10–H13_Å": 1.12, "bonded": "N to 1 Rh"}, "top": {"eV_against_the_top_on_the_structures_mesh": 0.0, "parting_C10–H13_Å": 1.56, "bonded": "C to 1 Rh; H to 1 Rh; N to 1 Rh"}, "after": {"eV_against_the_top_on_the_structures_mesh": -0.43, "parting_C10–H13_Å": 2.5, "bonded": "C to 1 Rh; H to 3 Rh; N to 1 Rh"}}, "at_the_top": {"bonds_to_the_slab_Å": {"C10–Rh(s)": [2.24], "H13–Rh(s)": [1.67], "N14–Rh(s)": [2.14]}, "own_bonds_Å": {"C1–C5": 1.54, "C5–C6": 1.52, "C5–C10": 1.53, "C5–N14": 1.51}, "bader_charge_e": 0.25, "bader_charges_e": {"C1": 0.01, "C5": 0.32, "C6": 0.01, "C10": -0.14, "N14": -0.94}, "work_function_eV": {"the_layer_alone": 5.61, "with_it": 4.91}, "wavenumbers_cm-1": "930i 85 105 111 133 210 231 249 301 334 355 400 423 517 568 624 733 754 892 898 931 978 1017 1078 1091 1114 1168 1216 1306 1351 1369 1391 1408 1426 1443 1450 1567 1674 2821 2940 2971 2985 3011 3019 3024 3043 3283 3345", "to_the_nearest_spectators_Å": ["H16–F(l) 2.21", "H12–F(l) 2.35", "H8–F(l) 2.54"], "structure_Å": "C1 0.00 0.00 4.22; H2 -0.09 -0.89 4.85; H3 0.61 0.74 4.75; H4 -1.01 0.41 4.07; C5 0.65 -0.37 2.87; C6 2.07 -0.86 3.11; H7 2.59 -1.09 2.16; H8 2.06 -1.77 3.72; H9 2.67 -0.10 3.63; C10 -0.24 -1.42 2.19; H11 -0.16 -2.38 2.71; H12 -1.30 -1.12 2.20; H13 0.71 -2.01 1.10; N14 0.73 0.88 2.04; H15 -0.14 1.43 2.16; H16 1.49 1.48 2.40; Rh(s) -0.40 -1.54 -0.04; Rh(s) 0.95 0.80 -0.08; F(l) 3.40 2.57 2.63; F(l) -3.31 -0.13 2.90; F(l) 2.43 -4.18 2.98"}}, "doubts": ["The barrier to getting through the layer from the gas has no estimate here, and may be what limits this step."], "run_times": ["a search for a fragment's layers with the learned potential PET-MAD (96 atoms): 1,648 s on 16 vCPUs (AMD EPYC).", "anneals by molecular dynamics, and relaxations with a learned potential, and not DFT (76 atoms): 96 s on one shared H100.", "relaxations with a learned potential, and not DFT (76 atoms): 1 s on one shared H100.", "rev-vdW-DF2 relaxation of a slab in our DFT code, 4 runs (76 atoms): 60 to 144 s each on 16 vCPUs (AMD EPYC).", "rev-vdW-DF2 single point on a slab in our DFT code, with a search for lower electronic states, 4 runs (76 to 92 atoms): 34 to 346 s each on 16 vCPUs (AMD EPYC).", "a search for a fragment's poses with the learned potential PET-MAD (80 atoms): 501 s on 16 vCPUs (AMD EPYC).", "a search for a step's saddles with the learned potential PET-MAD, 2 runs (80 to 92 atoms): 796 to 1,353 s each on 16 vCPUs (AMD EPYC).", "a search for a fragment's poses among spectators with the learned potential PET-MAD (92 atoms): 411 s on 16 vCPUs (AMD EPYC).", "rev-vdW-DF2 search for a saddle and its ends in our DFT code, with the learned potential PET-MAD choosing the steps (92 atoms): 1,327 s on 16 vCPUs (Intel Xeon).", "r²SCAN+rVV10 single point on a slab in our DFT code, with a search for lower electronic states, 2 runs (76 to 92 atoms): 191 to 227 s each on 16 vCPUs (AMD EPYC).", "optB88-vdW single point on a slab in our DFT code, with a search for lower electronic states, 2 runs (76 to 92 atoms): 82 to 109 s each on 16 vCPUs (AMD EPYC, Intel Xeon).", "RPBE single point on a slab in our DFT code, with a search for lower electronic states, 2 runs (76 to 92 atoms): 60 to 66 s each on 16 vCPUs (AMD EPYC).", "rev-vdW-DF2 force constants of an adsorbate by finite differences in our DFT code, 3 runs (92 atoms): 419 to 900 s each on 16 vCPUs (AMD EPYC, Intel Xeon)."]}